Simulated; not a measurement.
{"material": "amorphous Si₂₈Ga₁₀Se₆₂", "nominal_atomic_percent": {"Ga": 10.0, "Se": 62.0, "Si": 28.0}, "how_its_cells_were_made": "A learned potential (a NEP) cooled 6 melts of about 100 atoms (starting temperature 1200 K) at 0.7 K/ps, under 0.3 GPa, and another, PET-MAD, annealed them. VASP, in r²SCAN+rVV10 without spin, then relaxed each glass's atoms and volume at 0 K. The melts were cooled under a load, which was chosen to bring six trial glasses near their measured densities. So fast a quench leaves more disorder than a real glass has, and the composition may really crystallise or unmix.", "cells": 6, "density": {"method": "The volume that VASP's r²SCAN+rVV10 gave after the learned potential's quench.", "known_error": "It was about 4% under the measured density in 32 chalcogenide glasses and films.", "g_per_cm3": 3.61}, "thermal_conductivity": {"method": "Calculated by the harmonic theory of Allen and Feldman, in r²SCAN+rVV10 without spin, by our plane-wave PAW DFT code. That relaxed each cell's atoms again at its volume, to 0.003 eV/Å, and found its force constants by perturbation theory, at 420 eV and Γ. They were interpolated to 4×4×4 wavevectors, with the long-ranged forces of the Born charges. A mode's diffusivity sums its couplings to the others by the heat flux, and we gave that sum's delta function a Gaussian's standard deviation of 0.49 to 0.52 meV, which is four spacings of the lower half of the modes. The modes have Bose–Einstein statistics, and the structure is frozen at every temperature. Anharmonicity, the long free paths of sound waves, any electrons' heat and a film's interfaces are left out.", "known_error": "It usually reads low, and it failed its check on changes. For about 35 chalcogenide glasses and films at room temperature, it gave a median of about 0.75 of the measured value, and 0.6 to 1.15 for eight in ten. Most bulk selenides read about 0.7, as did Ge₂Sb₂Te₅, the best-measured film, while one laboratory's films and two Te-rich glasses mostly read high. It followed the changes among bulk Ge–Ga–Se glasses, but among like tellurides it did worse than assuming none. Other temperatures are unchecked, and many such glasses soften or crystallise below 600 K.", "numerical_tests": "In tests on about ten chalcogenide cells, another k-point moved the value at 300 K by up to 4%, and the recommended 500 eV by about 1% at most. Leaving out the Born charges' forces lowered it by 2 to 6%. VASP's force constants, with our own sum, gave 7% more in one cell. Twice the atoms moved GeSe₂'s by −1 ± 3%.", "at_300_k_w_per_m_k": 0.174, "its_standard_error_over_the_cells": 0.005, "by_cell_at_300_k_w_per_m_k": {"1": 0.173, "2": 0.192, "3": 0.186, "4": 0.168, "5": 0.171, "6": 0.156}, "thermal_diffusivity_at_300_k_mm2_per_s": 0.137, "by_temperature_w_per_m_k": {"100 K": 0.145, "150 K": 0.159, "200 K": 0.167, "250 K": 0.172, "300 K": 0.174, "400 K": 0.178, "500 K": 0.179, "600 K": 0.18}}, "minimum_thermal_conductivity": {"method": "Cahill and Pohl's formula, for comparison, with the speeds of sound from Voigt's averages of VASP's r²SCAN+rVV10 elastic constants. For those a learned potential proposed how the ions follow a strain.", "known_error": "It reads high. For about 35 chalcogenides, the value at 300 K was a median 1.3 times the measured one, and 1.1 to 2.1 for eight in ten. Such cells' Young's moduli average about 14% under the measured ones, so the speeds are probably a little low.", "longitudinal_and_transverse_speeds_km_per_s": [2.7, 1.52], "at_300_k_w_per_m_k": 0.33, "at_high_temperature_w_per_m_k": 0.34}, "thermodynamics": {"method": "Our harmonic sums over the same r²SCAN+rVV10 modes of our DFT code, at constant volume.", "known_error": "They weren't checked against measurements. They leave out anharmonicity, expansion, the glass transition and the configurational entropy.", "heat_capacity_j_per_g_k": {"100 K": 0.226, "150 K": 0.282, "200 K": 0.316, "250 K": 0.338, "300 K": 0.352, "400 K": 0.367, "500 K": 0.375, "600 K": 0.38}, "vibrational_entropy_at_300_k_j_per_k_and_mole_of_atoms": 34.9, "zero_point_energy_mev_per_atom": 37.6}, "vibrations": {"method": "Our sums over the same harmonic r²SCAN+rVV10 modes and Allen–Feldman diffusivities of our DFT code, with the cells pooled. A participation ratio is 1 where all atoms share a mode's energy equally.", "known_error": "They weren't checked against measurements. In four cells of various glasses, VASP's wavenumbers agreed within about 5 cm⁻¹ (root mean square). So small a cell describes the lowest band poorly, and overstates a localised mode's participation ratio.", "columns": ["per cent of the modes", "their mean diffusivity in mm²/s", "per cent of the conductivity at 300 K", "their mean participation ratio at Γ", "per cent of the infrared intensity at Γ, by the Born charges of every cell"], "by_wavenumber_per_cm": {"0 to 50": [11.2, 0.38, 34.3, 0.36, 0.2], "50 to 100": [21.2, 0.197, 33.4, 0.39, 1.6], "100 to 150": [16.9, 0.125, 16.7, 0.38, 2.5], "150 to 200": [10.0, 0.062, 4.8, 0.24, 3.3], "200 to 250": [9.9, 0.028, 2.1, 0.15, 7.4], "250 to 300": [4.3, 0.02, 0.6, 0.07, 10.3], "300 to 350": [4.3, 0.021, 0.6, 0.06, 13.4], "350 to 400": [6.3, 0.083, 3.2, 0.11, 30.3], "400 to 450": [7.1, 0.06, 2.5, 0.11, 17.0], "450 to 500": [7.4, 0.047, 1.9, 0.1, 12.3], "500 to 550": [1.4, 0.01, 0.1, 0.04, 1.6]}}, "dielectric_response": {"method": "Perturbation theory in r²SCAN+rVV10 by our DFT code, on one shifted k-point, with the ions' part from the harmonic modes at Γ. One soft mode can dominate that part in a cell, so these are medians over every cell.", "known_error": "These weren't checked against measurements, and defect levels in a quenched cell's gap can inflate them. In 99 chalcogenide cells the electronic constant was a median 6% above that of a method in VASP, and the static one 9%.", "electronic_dielectric_constant": 5.46, "static_dielectric_constant": 7.62, "mean_born_charges_e": {"Ga": 2.13, "Se": -1.29, "Si": 2.1}}, "run_times": ["r²SCAN+rVV10 relaxation, perturbation theory with a field and Allen–Feldman sums in our DFT code, 6 runs (100 atoms): 2,462 to 2,908 s each on 16 vCPUs (AMD EPYC)."]}